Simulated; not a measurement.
{"formula": "Na2CaThSe4", "space_group": "P2/m", "property": "effective masses", "method": {"name": "r²SCAN+rVV10 without spin–orbit coupling or phonons, as the bare bands' conductivity masses, averaged over each edge's carriers at 300 K", "program": "The DFT code and BoltzTraP2 26.3.1", "known_error": "We have no test on the bands of thorium, whose masses depend strongly on the functional."}, "notes": ["A carrier's mass is the harmonic mean over directions.", "The distance to the next band is the least at one k-point, among the states within 0.1 eV of the edge.", "In reality an actinide's 5f bands are much changed by spin–orbit coupling and by correlation, which are left out, so the figures for any edge that is made of them are only a rough guide.", "Coordinates of k are in the reciprocal axes of the conventional cell.", "The remaining notes are on the crystal's structure and ground state.", "The gap in r²SCAN+rVV10 is typically 20 to 30% too narrow, by our tests."], "caution": "Some of these results are doubtful; see the notes after them.", "structure": {"cell": {"a": 7.284, "b": 4.262, "c": 7.259, "beta": 109.34}, "sites": [["Na", "1a", 0, 0, 0], ["Na", "1e", 0.5, 0.5, 0], ["Ca", "1f", 0, 0.5, 0.5], ["Th", "1g", 0.5, 0, 0.5], ["Se", "2m", 0.2513, 0, 0.7356], ["Se", "2n", 0.2588, 0.5, 0.261]], "relaxed_in": "r²SCAN+rVV10", "starting_structure": "a calculated one from the Alexandria database"}, "values": {"electron_mass_mₑ": 0.81, "electron_masses_by_direction_mₑ": {"along b": 0.58, "along [101]": 0.59, "along [10−1]": 3.6}, "electron_density_of_states_mass_mₑ": 1.0, "effective_density_of_conduction_states_at_300_K_per_cm3": 2.5e+19, "conduction_bottom_at": "Γ", "distance_to_the_next_conduction_band_eV": 0.86, "hole_mass_mₑ": 1.7, "hole_masses_by_direction_mₑ": {"at 13° from [101]": 0.89, "at 13° from [10−1]": 3.1, "along b": 3.2}, "hole_density_of_states_mass_mₑ": 4.2, "effective_density_of_valence_states_at_300_K_per_cm3": 2.1e+20, "valence_top_at": "near k = (0.23, 0.05, −0.13)", "distance_to_the_next_valence_band_eV": 0.0}, "ground_state": {"method": "r²SCAN+rVV10", "program": "dft", "energy_above_hull_meV_per_atom": 12, "magnetic_order": "none"}, "notes_on_the_results": {"notes": ["With spin–orbit coupling the valence top is at Γ, so the holes' masses may differ from these."]}, "run_times": {"this_property": ["r²SCAN+rVV10 single point with band energies, 5 runs (8 atoms, 48 k-points): from 5 s (bands at 78 k-points) to 18 s (bands at 320 k-points) on 16 vCPUs, summing to 53 s.", "r²SCAN+rVV10 single point with band energies, 2 runs (8 atoms, 48 k-points): 8 s (bands at 1 k-point) and 11 s (bands at 21 k-points) on 4 vCPUs (Intel Xeon).", "BoltzTraP2, band interpolation and Boltzmann transport (8 atoms, 6 bands, 604 irreducible k-points): 33 s on 4 vCPUs (Intel Xeon).", "Together these used 18 vCPU-minutes."]}}